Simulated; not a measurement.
{"formula": "KCu4AsS4", "space_group": "P2_1", "property": "point defect", "of": {"defect": "Ge on As's site"}, "method": {"name": "r²SCAN supercell at one k-point, searched from several starting structures in PBEsol, corrected for its size, and set against HSE06's band edges", "program": "VASP 6.6.1, with our DFT code for the band edges and the permittivity, and pydefect 0.10.1 for the correction"}, "notes": ["Charges from +1 to −1 were calculated, in a supercell of 80 atoms whose images lie 12.1 Å apart. There, at one mean-value k-point, away from Γ, VASP relaxed ten defect structures with PBEsol, and then, with r²SCAN, the best at each charge that the defect held. A relaxation stops, often at its first step in the second functional, once it is predicted to gain under 4 meV more in the first or 8 meV in the second, and that gain is counted. One that runs out of steps may have up to 50 meV left. The size correction (after Kumagai and Oba) uses a static permittivity of 9.0 to 13.6 by axis.", "Only the nearest neighbours are listed, so longer bonds may be left out.", "The remaining notes are on the crystal's structure and ground state.", "r²SCAN puts Cu's and Ag's filled d levels too high, so such a compound's gap is typically 0.6 to 1.1 eV too narrow, and can close."], "caution": "Some of these results are doubtful; see the notes after them.", "structure": {"cell": {"a": 6.498, "b": 6.388, "c": 9.571, "beta": 102.97}, "sites": [["K", "2a", 0.1749, 0, 0.1363], ["Cu", "2a", 0.1347, 0.4907, 0.3889], ["Cu", "2a", 0.2065, 0.143, 0.5462], ["Cu", "2a", 0.4242, 0.1156, 0.8739], ["Cu", "2a", 0.48, 0.8543, 0.514], ["As", "2a", 0.3014, 0.6392, 0.7474], ["S", "2a", 0.0375, 0.4421, 0.6017], ["S", "2a", 0.1138, 0.9059, 0.8082], ["S", "2a", 0.3438, 0.4379, 0.9481], ["S", "2a", 0.4391, 0.622, 0.341]], "relaxed_in": "r²SCAN", "starting_structure": "a measured one from the Crystallography Open Database"}, "values": {"host_band_gap_eV": 2.25, "stable_charges": [0, -1], "further_charges_may_be_stable": true, "transition_levels": [{"charges": "0/-1", "above_valence_band_eV": null, "below_conduction_band_eV": null}], "formation_energy_with_fermi_level_at_valence_band_top_eV": {"0": null, "-1": 1.58}, "formation_energy_with_fermi_level_in_mid_gap_eV": 0.46, "growth_for_these_energies": {"favours_the_defect": "most", "chemical_potentials_from_elements_at_0_K_eV": {"Ge": -0.78, "As": -0.03}, "in_equilibrium_with": ["the phases into which the crystal would decompose, in its place", "solid Cu₉As₄S₁₂ (structure by analogy)", "solid CuAsS from the Materials Project", "solid KCu₂S₂ from the Materials Project", "solid KCu₃S₂ (structure by analogy)", "solid Cu₃GeS₄ from Alexandria"]}, "unpaired_electrons": {"0": 1, "-1": 0}}, "ground_state": {"method": "r²SCAN", "program": "our DFT code", "energy_above_hull_meV_per_atom": 21, "magnetic_order": "none"}, "notes_on_the_results": {"notes": ["Aligned by the mean electrostatic potential, HSE06's valence-band top lies 0.67 eV below r²SCAN's, and its conduction-band bottom 0.13 eV above r²SCAN's, whose gap is 1.44 eV with the supercell's settings. Unless it is said below, a deep level stays put while those edges move, so its depth changes by that edge's shift.", "At a charge of 0 the hole has a wide orbital made of the band's own states, so that hole's energy is counted from the valence-band top, and moves with it from r²SCAN to HSE06. It isn't clear whether one of its orbitals shifts with a band edge from r²SCAN to HSE06, which leaves its acceptor level (between 0.19 and 0.86 eV above the valence-band top) unsettled.", "At a charge of −1, it has 3 S at 2.30 to 2.37 Å and 1 Cu at 2.43 Å, where As had 3 S at 2.25 to 2.32 Å. At a charge of 0, with one unpaired electron and 49% of the atoms' spin on four Cu, three S and one Ge, it has 3 S at 2.28 to 2.35 Å and 1 Cu at 2.44 Å, where As had 3 S at 2.25 to 2.32 Å.", "These energies put the crystal 21 meV per atom above its competing phases of other formulas, which is within the functional's error, so it is taken as level with them, which narrows the chemical potentials' range or fixes them.", "At a charge of 0 the defect can capture an electron from the conduction-band bottom, which frees 2.06 eV. Its luminescence isn't settled, since its level (0/−1) turns on whether one of its orbitals moves with a band edge, which is in doubt, so these numbers are only for information. The atoms then move, by 2.1 amu^½ Å in mass-weighted distance, and give 0.11 eV to phonons, so the emission peaks at 1.95 eV. Of that relaxation, 0.06 eV is the correction for the cell's size, mostly for the ions' polarisation beyond it. The motion and its forces are only those within the cell. They relax too little within the cell for the phonons' energy to be told from noise, but by a classical estimate the band is 0.18 eV wide at half its height at 300 K. As it came, that energy is 23 meV, for a Huang–Rhys factor of 4.8, which is only for information. The two states' parabolas cross 8.6 eV up, which is the classical barrier to capture without light. Any error in HSE06's gap passes into these energies.", "These further numbers aren't settled. At a charge of 0 the search for a trapped hole found one that is bound by 0.23 eV, but only 13% of it lies on its leading atom. The distortion that traps the hole costs 0.30 eV, so that its light would peak at 1.72 eV.", "These numbers aren't settled, and are only for information. With the Fermi level at the valence-band top, the formation energy came out at 1.40 eV at a charge of 0. Counted from the valence-band top, the runs put the level (0/−1) at 0.19 eV.", "With the Fermi level at the valence-band top, the formation energy is 1.53 eV at a charge of +1. By these runs that charge is never stable, and in a larger cell the defect may not keep it.", "With the Fermi level less than 0.66 eV below the conduction-band bottom its energy is below zero, so it would form until it had pushed the Fermi level back."], "on_the_method": {"known_error": "Twenty donors' levels were 0.15 eV from measured ones on average, but the seven deeper than 0.1 eV were 0.4 off and the worst 1.4; formation energies were 0.5 eV off for Schottky and Frenkel pairs, nearly all in halides, and a like calculation of neutral oxygen vacancies was 0.8 eV off."}}, "run_times": {"this_property": ["Our DFT code, r²SCAN single point (20 atoms, 24 k-points): 24 s on 4 vCPUs (AMD EPYC).", "Our DFT code, HSE06 single point with band energies (20 atoms, 48 k-points, bands at 4 k-points): 4.7 min on 32 vCPUs (AMD EPYC).", "Our DFT code, r²SCAN single point with band energies (20 atoms, 48 k-points, bands at 4 k-points): 16 s on 4 vCPUs (AMD EPYC).", "Our DFT code, r²SCAN DFPT Γ-point phonons, permittivity and Born charges with their ground state (20 atoms, 60 k-points, further k-points of its own for the field's response): 3.3 min on 16 vCPUs (AMD EPYC).", "pydefect, finite-size charge corrections, 18 runs: 2 to 3 s each on 4 vCPUs, summing to 44 s.", "Its runs, timed or not, include those on the perfect crystal, and any on an element, but not those behind its hull of competing phases."]}}